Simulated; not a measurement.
{"formula": "HgZnTe2", "space_group": "Pmn2_1", "property": "large polarons", "method": {"name": "r²SCAN+rVV10, by Fröhlich's model and Feynman's solution of it, from the band masses, the Born charges and the vibrations at Γ, with the response to a field in r²SCAN", "program": "dft", "known_error": "In our tests on six simple semiconductors and halides, the electrons' coupling lay within 20% of the value that follows from measurements in five (listed by Devreese, arXiv:cond-mat/0004497) and was half of it in CuCl (whose measured phonon we took from memory), and holes, edges of d or f bands and compounds of Pb, Bi or Po weren't tested."}, "notes": ["Spin–orbit coupling is left out. Where an edge is made of the levels of Hg or Te, other than s levels, it can change that carrier's mass severalfold, and the other values change with the mass.", "Masses are in electron masses, at the polar phonons' energy from each band edge, and α is the Fröhlich coupling. The model leaves out short-range forces, which can trap a carrier whatever its α.", "The remaining notes are on the crystal's structure and ground state.", "The ground state's two gaps alone don't show whether spin–orbit coupling has inverted the bands.", "With spin–orbit coupling a gap in r²SCAN+rVV10 is usually too narrow, unless the bands are inverted, so it needn't be nearer the real one than the gap without."], "caution": "Some of these results are doubtful; see the notes after them.", "structure": {"cell": {"a": 4.439, "b": 8.916, "c": 6.302}, "sites": [["Hg", "2a", 0, 0.1388, 0], ["Zn", "2a", 0, 0.6185, -0.0003], ["Te", "2a", 0, 0.3907, 0.2679], ["Te", "2a", 0, 0.8652, 0.2264]], "relaxed_in": "r²SCAN+rVV10", "starting_structure": "a calculated one from the Alexandria database"}, "values": {"electron_frohlich_coupling": null, "electron_polaron_binding_meV": null, "electron_polaron_mass_m_e": null, "hole_frohlich_coupling": null, "hole_polaron_binding_meV": null, "hole_polaron_mass_m_e": null, "mean_longitudinal_polar_phonon_meV": null}, "ground_state": {"method": "r²SCAN+rVV10", "program": "dft", "energy_above_hull_meV_per_atom": 8, "magnetic_order": "none"}, "notes_on_the_results": {"notes": ["A polar vibration is so soft that the coupling depends on small errors in the forces. The lowest polar one lies at 23 cm⁻¹, and its kinetic energy is 70% Hg and 24% Te. Adding (2.5 meV)² to the square of each vibration's energy changes the coupling by more than our limit of 8%.", "ε∞ is 10.44 and ε₀ is 15.5, and 1/ε∞ − 1/ε₀, as a mean over directions, is 0.0313. The longitudinal polar modes that screen most lie between 4 and 24 meV. One mean stands for them only roughly. Of all this, only ε∞ counts as a value.", "Electrons, at Γ: the conductivity mass is 0.048, and α uses ⟨√m⟩² = 0.048. Summed over the polar modes, α is 0.21, and with a mean phonon of 15 meV the length √(ħ/2mω) is 72.6 Å. The polaron is bound by 3.3 meV, and its mass is 0.049. None of these numbers for the electrons counts as a value, since they rest on that soft vibration.", "Holes, at Γ: the conductivity mass is 0.19, and α uses ⟨√m⟩² = 0.30. Summed over the polar modes, α is 0.52, and with a mean phonon of 16 meV the length √(ħ/2mω) is 28.4 Å. The polaron is bound by 8.2 meV, and its mass is 0.24. With the band's anisotropy, the coupling is taken to add to the polaron's mass as α = 1.21 would in a round band. By direction and band, the masses run from about 0.045 to 2.6 or more, so one mass stands for them only roughly. At 0.35 Å⁻¹ from this edge the band is still within 0.05 eV of it, where even the heaviest fitted mass would put it 0.18 eV away. So the band is flatter along that way than the model takes it to be, or has another valley there, and these carriers' values are rough. None of these numbers for the holes counts as a value, since they rest on that soft vibration.", "The lowest vibration at Γ, at 17 cm⁻¹, is too near zero to tell whether the crystal would distort.", "With so narrow a calculated gap, ε∞ and a light band's mass can be far off, and the polarons' values with them.", "The remaining notes are on the crystal's structure and ground state.", "Another structure of this formula, one built by analogy in space group I-42d, lies 6 meV per atom below the crystal.", "In r²SCAN+rVV10, a gap as narrow as this crystal's is often half the real one, or less."]}, "run_times": {"this_property": ["r²SCAN+rVV10 finite-difference Γ-point phonons with their ground state (8 atoms, 144 k-points): 79 s on 16 vCPUs (AMD EPYC).", "r²SCAN DFPT permittivity and Born charges with their ground state (8 atoms, 144 k-points, further k-points of its own for the field's response): 94 s on 16 vCPUs (AMD EPYC).", "r²SCAN+rVV10 single point with band energies (8 atoms, 96 k-points, bands at 56 k-points): 18 s on 4 vCPUs (AMD EPYC).", "Together these used 47 vCPU-minutes."]}}